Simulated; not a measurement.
{"formula": "Sc2CoNi", "space_group": "P4/mmm", "property": "orbital make-up of the electronic states", "method": {"name": "r²SCAN, with Löwdin's projections of the states", "program": "our DFT code", "known_error": "In our tests on 61 crystals, our DFT code and VASP agreed within 0.05 eV on a centre and 1 point on a share nine times in ten, but another choice of orbitals often changes a share by 10 to 60% of itself, and typically moves a centre by 0.1 eV, or by 0.3 for an early metal's d and 0.7 for a metal's p."}, "notes": ["Our DFT code projects the states on free atoms' orbitals, made orthogonal by Löwdin's method, and our own script averages over energy, so counts and shares are approximate.", "A shell's centre is the mean energy of the middle 80% of its filled states, over all its element's atoms, and its marks are the means around their 10% and 90% points. Its count includes its share of the bonds, so a formally empty shell has one too.", "Energies are from the Fermi level, and states are counted down to −12 eV, or −17 for Sc 3d. A shell may have gaps between its marks, so its centre is a mean and needn't be a level. Weight in a distant band can pull a mark far out, and the centre too.", "Densities of states are of both spins, and are converged to about 5%, except beside narrow peaks and in dips. Those at the Fermi level are averaged over about 0.1 eV, so beside a steep edge they take in its tail.", "The rest of the states lies in shells that aren't named, such as most elements' outer s, or in no orbital, as between the atoms. Most metals' empty p shells aren't projected on, so their neighbours' counts and shares take in part of that weight.", "The d shell of Sc is wide enough to take in part of the neighbours' states, so its weight in the filled states and at the Fermi level can be too high.", "The remaining notes are on the crystal's structure and ground state.", "r²SCAN puts the magnetic metals Cr, Fe and Co too low in energy beside many of their compounds, so one that has been made can seem unstable, most of all where that element is among its competing phases.", "r²SCAN can give a metal moments that are too large, or that the real one lacks, and can choose the wrong order."], "caution": "The crystal's structure or ground state is in some doubt; see the notes after the results.", "structure": {"cell": {"a": 4.439, "c": 3.179}, "sites": [["Sc", "2e", 0, 0.5, 0.5], ["Co", "1a", 0, 0, 0], ["Ni", "1c", 0.5, 0.5, 0]], "relaxed_in": "r²SCAN", "starting_structure": "a calculated one from the Alexandria database"}, "values": {"filled_shells": {"Sc 3d": {"electrons_per_atom": 2.0, "centre_eV": -2.01, "lower_mark_eV": -3.6, "upper_mark_eV": -0.6}, "Co 3d": {"electrons_per_atom": 7.9, "centre_eV": -1.95, "lower_mark_eV": -3.2, "upper_mark_eV": -1.0}, "Ni 3d": {"electrons_per_atom": 8.8, "centre_eV": -2.24, "lower_mark_eV": -3.0, "upper_mark_eV": -1.4}}, "states_at_the_fermi_level_per_eV_per_atom": 0.4, "mean_states_per_eV_per_atom_in_ranges_from_the_fermi_level": {"−1.5 to 0 eV": 0.97, "−0.3 to 0 eV": 0.41, "0 to 0.3 eV": 0.44, "0 to 1.5 eV": 0.8}, "shares_at_the_fermi_level_percent": {"Sc 3d": 45, "Ni 3d": 15, "Co 3d": 8, "the rest": 32}, "states_at_the_fermi_level_per_eV_per_atom_of_its_element": {"Sc 3d": 0.36, "Co 3d": 0.12, "Ni 3d": 0.24}}, "ground_state": {"method": "r²SCAN", "program": "our DFT code", "energy_above_hull_meV_per_atom": 6, "magnetic_order": "ferromagnetic"}, "notes_on_the_results": {"notes": ["Within 1.5 eV of the Fermi level the density of states, per eV and atom and averaged over about 0.1 eV, is highest (1.92) at −1.10 eV. Within 1.5 eV of the Fermi level it is lowest (0.40) at the Fermi level.", "The remaining notes are on the crystal's structure and ground state.", "The crystal lies 6 meV per atom above another structure of this formula, one from Alexandria in space group P4/mmm too but with its atoms arranged differently."]}, "run_times": {"this_property": ["Our DFT code, r²SCAN single point with density of states (4 atoms, 704 k-points, 4,725-point k-mesh for the density of states, spin-polarised): 2.0 min on 4 vCPUs (Intel Xeon)."]}}